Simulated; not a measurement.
{"material": "amorphous SiO₂/largely crystalline HfO₂ with an oxide layer of 75% Y and 25% Sc", "family": "dipole layers between amorphous silica and largely crystalline hafnia", "design": {"dopant": "Y", "codopant": "Sc", "share": 25}, "added_cations_1e14_per_cm2": {"Sc": 1.81, "Y": 5.44}, "method": "Learned potentials made this structure. NEP89 quenched the two films, and PET-MAD relaxed them, and then, with every mass set to 25 u, melted the middle of the stack at 5000 K, held it at 3200 K for 4.5 ps, cooled it to 1400 K in 9 ps and then to 100 K, and relaxed it. r²SCAN at 500 eV (PAW, Γ point, dipole correction) then relaxed it for up to 12 steps, towards 0.12 eV/Å. Atoms tagged 0 stayed where the potentials put them, and those tagged 2 moved as one body. The undoped stacks' and crystalline oxides' values were calculated beforehand in the DFT code, with the same PAW files. A threshold shift is the vacuum step of a blank, which is the same stack with a layer of HfO₂, less this stack's.", "check_against_measurements": "This method missed its check: for six elements, differences between mean shifts were 0.32 V off, where 0.25 was allowed and predicting no change gives 0.44. That supports a large change's direction, and not its size. The other quantities are unchecked. Measured with Sc alone, in other stacks: −0.05 V for a whole film of its oxide, with fixed charge taken out (Adachi et al., ECS Transactions 11(4), 157, 2007). Measured with Y alone, in other stacks: −0.14 V for 0.1 nm of its oxide, and −0.22 V for 0.7 nm (Zheng et al., IEEE Transactions on Electron Devices, 2022).", "limits": "There is no silicon channel, gate metal or fixed charge, and the layer was put at the interface by hand. The potentials have no explicit long-range electrostatics. PET-MAD's energies favour large dipoles more than r²SCAN's do, so it probably exaggerates differences between layers. The slab's free faces can set its gap. The melt's height is fixed by an assumed volume for each oxide, which the added thickness mostly repeats.", "note": "This is one small glass. Its step scatters from glass to glass by 0.6 to 1.2 V, depending on the layer, so only the mean of many is a prediction. A state's shares are as the DFT code divides it among the atoms, and another division would give other shares.", "zero_of_the_shifts": "The blank only adds HfO₂ to HfO₂, which should shift nothing, yet its vacuum step lies 0.26 ± 0.05 V from that of the stack with no layer, for an unknown cause. So the zero of these shifts is unsure by about that much, and those from the blank were mostly more negative than the measured ones.", "threshold_shift_of_all_cells_V": {"mean": -0.371, "standard_error": 0.071, "cells": 128, "mean_from_the_stack_with_no_layer": -0.106}, "r2SCAN": {"vacuum_step_hafnia_less_silica_eV": -2.169, "slab_gap_eV": 3.696, "highest_filled_state_shares": {"Si": 0.04, "O": 0.94, "Hf": 0.0, "Y": 0.02, "Sc": 0.0}, "lowest_empty_state_shares": {"Si": 0.0, "O": 0.4, "Hf": 0.6, "Y": 0.0, "Sc": 0.0}, "threshold_shift_V": 0.696, "largest_force_left_eV_per_angstrom": 0.467, "dopants": {"Sc": {"effective_coordination_number": 6.41, "oxygen_bond_angstrom": 2.164, "share_of_its_oxygens_on_Si": 0.17, "share_of_its_oxygens_on_Hf": 0.83}, "Y": {"effective_coordination_number": 5.41, "oxygen_bond_angstrom": 2.272, "share_of_its_oxygens_on_Si": 0.57, "share_of_its_oxygens_on_Hf": 0.39}}, "Si_O_Si_bridges": 41, "oxygens_on_one_Si": 14, "O_O_bonds": 0}, "structure_from_the_learned_potentials": {"cell_angstrom": [10.5, 10.5, 29.0], "elements": "Si Si O O O O O Si O O Si O O O Si O O O Si O O Si Si O O O O Si O O O O Si O Si O Si O Si O O O O O Si O Si Si Si O O Si Si O O O O O O Si O O O O O Si O Si Si O Si O O O O Hf O Hf Hf Hf O O O O O O Hf Hf Hf O O O Hf Hf Hf O O O O O Hf O O O O Hf Hf O O Hf O Hf O O O Hf Hf O O O Hf Hf O O Hf O Hf Hf O Hf O Hf O O O O O O O O O O O O O Y O Y Y O O O O O Y O Sc O O Y O O Sc Y", "tags": "00011101010000001100100100011011000111101101111110000000010110110001011022212212211211211212211211212222111122221212121212111122212211111111222211111111111111111111", "positions_angstrom": [[7.484, 8.54, 6.159], [7.099, 0.85, 6.148], [1.597, 6.34, 5.817], [4.936, 1.876, 13.698], [2.66, 1.715, 12.486], [8.252, 1.861, 10.761], [4.735, 9.194, 8.826], [1.349, 0.744, 12.352], [6.748, 2.186, 5.281], [10.268, 3.104, 11.48], [2.865, 2.581, 6.284], [6.34, 3.605, 7.392], [8.898, 7.745, 6.206], [1.711, 3.65, 5.847], [1.023, 4.974, 6.458], [5.766, 0.5, 7.047], [2.756, 7.307, 12.463], [8.809, 1.546, 15.57], [5.43, 6.338, 5.922], [4.28, 2.982, 5.644], [4.873, 6.076, 11.485], [6.027, 9.98, 8.298], [9.657, 0.68, 7.978], [9.878, 5.436, 10.557], [5.428, 6.012, 7.538], [2.886, 7.628, 7.774], [1.308, 4.886, 8.06], [4.421, 7.081, 12.695], [0.553, 7.698, 10.853], [9.919, 5.189, 6.266], [6.645, 0.066, 9.662], [9.326, 5.697, 19.483], [6.574, 5.019, 8.174], [10.076, 2.051, 8.772], [5.82, 3.424, 5.851], [1.683, 3.171, 9.97], [8.101, 0.334, 10.347], [3.387, 3.956, 13.896], [1.87, 8.371, 11.491], [6.456, 7.503, 5.493], [4.572, 3.446, 11.566], [8.492, 7.552, 10.179], [7.07, 8.876, 7.707], [8.179, 10.128, 11.833], [4.82, 4.713, 10.577], [6.237, 4.762, 9.747], [9.202, 0.022, 15.952], [3.837, 2.758, 12.882], [0.359, 2.285, 10.179], [3.097, 2.569, 7.883], [2.08, 8.963, 5.687], [1.762, 10.338, 6.518], [2.645, 7.499, 6.169], [8.332, 1.097, 7.167], [2.472, 10.2, 7.962], [7.482, 9.965, 5.347], [10.321, 6.966, 8.217], [2.774, 8.744, 10.23], [4.007, 6.961, 5.48], [9.932, 6.95, 9.887], [1.697, 9.644, 12.462], [2.395, 1.121, 5.763], [9.197, 10.246, 9.231], [3.637, 4.744, 9.455], [0.201, 0.15, 6.847], [9.241, 6.435, 7.096], [7.943, 5.784, 7.787], [9.9, 4.618, 11.957], [3.154, 8.936, 8.695], [0.806, 0.867, 10.803], [2.45, 3.872, 8.775], [5.884, 4.93, 5.195], [5.575, 4.156, 21.789], [5.577, 7.656, 21.782], [8.102, 0.662, 21.983], [5.631, 4.018, 19.707], [8.1, 7.66, 21.98], [4.318, 0.656, 23.366], [2.795, 2.548, 18.378], [9.568, 4.158, 23.378], [2.848, 7.653, 21.973], [4.546, 9.769, 19.065], [8.912, 4.468, 16.656], [0.328, 0.669, 21.785], [1.422, 2.421, 20.147], [1.39, 5.842, 20.125], [4.32, 4.154, 23.372], [0.397, 8.306, 16.386], [2.73, 9.223, 18.414], [5.608, 2.408, 23.746], [6.392, 5.952, 20.053], [0.324, 4.156, 21.795], [9.568, 7.659, 23.367], [5.081, 1.324, 15.579], [0.204, 0.599, 19.475], [3.169, 2.402, 23.801], [9.85, 10.457, 17.508], [3.099, 5.594, 16.339], [0.36, 9.411, 23.729], [2.241, 9.014, 16.523], [1.737, 9.407, 22.262], [0.326, 7.655, 21.784], [2.852, 0.659, 21.976], [3.17, 9.404, 23.787], [1.912, 0.706, 18.297], [8.06, 2.713, 17.197], [0.071, 4.061, 19.662], [9.303, 7.662, 17.744], [8.419, 5.914, 23.799], [9.572, 0.66, 23.369], [5.579, 0.666, 21.787], [1.732, 2.406, 22.275], [0.398, 6.651, 15.376], [5.608, 9.407, 23.733], [8.576, 4.265, 12.901], [6.984, 5.908, 22.271], [2.531, 5.838, 18.222], [8.1, 4.159, 21.992], [1.371, 4.083, 18.108], [3.17, 5.909, 23.797], [5.56, 7.828, 19.609], [6.987, 9.411, 22.27], [9.519, 9.393, 19.779], [7.106, 0.885, 18.079], [5.877, 0.735, 19.638], [9.565, 2.409, 18.913], [4.317, 7.653, 23.361], [1.732, 5.903, 22.274], [8.421, 9.41, 23.798], [10.368, 7.491, 19.669], [0.359, 5.911, 23.746], [6.984, 2.41, 22.277], [6.838, 9.41, 20.133], [6.77, 5.988, 15.954], [3.769, 7.355, 18.855], [3.902, 4.491, 18.798], [1.268, 7.54, 18.229], [6.837, 4.121, 18.148], [6.844, 2.46, 20.253], [1.543, 9.402, 20.088], [8.42, 2.409, 23.805], [5.608, 5.908, 23.738], [0.36, 2.406, 23.748], [2.849, 4.155, 21.989], [4.462, 6.417, 14.179], [4.993, 4.667, 15.636], [7.949, 7.398, 13.847], [2.136, 5.788, 14.272], [8.939, 5.653, 14.672], [10.237, 9.658, 15.092], [4.431, 2.153, 19.458], [3.714, 2.365, 16.602], [5.164, 9.924, 15.699], [6.433, 2.785, 15.911], [6.337, 8.135, 15.264], [0.191, 1.195, 13.34], [7.844, 5.928, 17.825], [5.402, 8.334, 12.754], [7.892, 9.554, 16.13], [8.779, 1.864, 12.847], [0.356, 5.273, 13.085], [6.679, 7.771, 17.988], [8.081, 9.354, 18.227], [7.438, 8.128, 11.903]]}, "structure_after_r2SCAN": {"cell_angstrom": [10.5, 10.5, 29.0], "elements": "Si Si O O O O O Si O O Si O O O Si O O O Si O O Si Si O O O O Si O O O O Si O Si O Si O Si O O O O O Si O Si Si Si O O Si Si O O O O O O Si O O O O O Si O Si Si O Si O O O O Hf O Hf Hf Hf O O O O O O Hf Hf Hf O O O Hf Hf Hf O O O O O Hf O O O O Hf Hf O O Hf O Hf O O O Hf Hf O O O Hf Hf O O Hf O Hf Hf O Hf O Hf O O O O O O O O O O O O O Y O Y Y O O O O O Y O Sc O O Y O O Sc Y", "tags": "00011101010000001100100100011011000111101101111110000000010110110001011022212212211211211212211211212222111122221212121212111122212211111111222211111111111111111111", "positions_angstrom": [[7.484, 8.54, 6.159], [7.099, 0.85, 6.148], [1.597, 6.34, 5.817], [4.872, 1.559, 13.526], [2.619, 1.558, 12.344], [8.112, 1.931, 10.668], [4.735, 9.194, 8.826], [1.273, 0.657, 12.302], [6.748, 2.186, 5.281], [10.209, 3.049, 11.388], [2.865, 2.581, 6.284], [6.34, 3.605, 7.392], [8.898, 7.745, 6.206], [1.711, 3.65, 5.847], [1.023, 4.974, 6.458], [5.766, 0.5, 7.047], [2.676, 7.212, 12.307], [8.611, 1.613, 15.226], [5.43, 6.338, 5.922], [4.28, 2.982, 5.644], [4.798, 5.869, 11.48], [6.027, 9.98, 8.298], [9.657, 0.68, 7.978], [9.767, 5.36, 10.366], [5.428, 6.012, 7.538], [2.886, 7.628, 7.774], [1.308, 4.886, 8.06], [4.324, 6.974, 12.551], [0.492, 7.613, 10.802], [9.919, 5.189, 6.266], [6.61, 0.034, 9.68], [8.809, 5.711, 19.068], [6.574, 5.019, 8.174], [10.076, 2.051, 8.772], [5.82, 3.424, 5.851], [1.702, 3.153, 9.975], [8.061, 0.4, 10.3], [3.4, 3.794, 13.648], [1.785, 8.321, 11.422], [6.456, 7.503, 5.493], [4.602, 3.204, 11.4], [8.441, 7.536, 10.147], [7.07, 8.876, 7.707], [8.197, 10.219, 11.796], [4.835, 4.553, 10.523], [6.262, 4.717, 9.738], [8.797, 0.032, 15.508], [3.853, 2.52, 12.721], [0.394, 2.248, 10.146], [3.097, 2.569, 7.883], [2.08, 8.963, 5.687], [1.762, 10.338, 6.518], [2.645, 7.499, 6.169], [8.332, 1.097, 7.167], [2.472, 10.2, 7.962], [7.482, 9.965, 5.347], [10.321, 6.966, 8.217], [2.717, 8.773, 10.213], [4.007, 6.961, 5.48], [9.866, 6.914, 9.832], [1.541, 9.54, 12.442], [2.395, 1.121, 5.763], [9.162, 10.261, 9.223], [3.658, 4.701, 9.411], [0.201, 0.15, 6.847], [9.241, 6.435, 7.096], [7.943, 5.784, 7.787], [9.766, 4.563, 11.764], [3.154, 8.936, 8.695], [0.766, 0.802, 10.738], [2.445, 3.857, 8.762], [5.884, 4.93, 5.195], [5.03, 4.122, 21.22], [5.032, 7.622, 21.213], [7.557, 0.629, 21.414], [5.05, 3.977, 19.17], [7.554, 7.627, 21.411], [3.773, 0.622, 22.797], [2.327, 2.515, 17.84], [9.023, 4.124, 22.809], [2.303, 7.619, 21.404], [3.989, 9.714, 18.634], [8.596, 4.417, 16.598], [-0.218, 0.635, 21.216], [0.899, 2.405, 19.588], [0.862, 5.793, 19.557], [3.774, 4.12, 22.803], [-0.066, 8.211, 15.856], [2.224, 9.192, 17.827], [5.063, 2.374, 23.177], [5.891, 5.918, 19.459], [-0.221, 4.122, 21.226], [9.023, 7.625, 22.798], [5.027, 1.012, 15.44], [-0.264, 0.559, 18.96], [2.624, 2.368, 23.232], [9.396, 10.374, 17.054], [2.839, 5.318, 15.987], [-0.185, 9.377, 23.16], [1.723, 8.996, 15.953], [1.191, 9.373, 21.693], [-0.219, 7.621, 21.215], [2.307, 0.625, 21.407], [2.624, 9.37, 23.218], [1.44, 0.679, 17.764], [7.63, 2.708, 16.795], [-0.459, 4.026, 19.043], [8.778, 7.632, 17.209], [7.873, 5.88, 23.231], [9.026, 0.626, 22.801], [5.034, 0.632, 21.218], [1.187, 2.372, 21.706], [0.214, 6.449, 15.124], [5.063, 9.373, 23.165], [8.425, 4.248, 12.682], [6.439, 5.875, 21.702], [2.013, 5.788, 17.691], [7.555, 4.126, 21.423], [0.863, 4.01, 17.521], [2.625, 5.875, 23.229], [5.019, 7.824, 19.05], [6.442, 9.377, 21.701], [8.982, 9.351, 19.278], [6.328, 0.951, 17.389], [5.269, 0.727, 19.101], [9.03, 2.283, 18.489], [3.772, 7.62, 22.792], [1.187, 5.87, 21.705], [7.876, 9.376, 23.229], [9.865, 7.478, 19.141], [-0.186, 5.877, 23.177], [6.439, 2.376, 21.708], [6.32, 9.426, 19.551], [6.602, 5.893, 15.571], [3.282, 7.314, 18.244], [3.263, 4.446, 18.475], [0.777, 7.543, 17.71], [6.142, 4.095, 17.523], [6.318, 2.427, 19.665], [1.027, 9.358, 19.532], [7.875, 2.375, 23.236], [5.063, 5.874, 23.169], [-0.185, 2.372, 23.18], [2.304, 4.121, 21.42], [4.309, 6.369, 14.055], [4.855, 4.468, 15.366], [7.874, 7.379, 13.712], [2.018, 5.592, 13.977], [8.687, 5.559, 14.471], [9.672, 9.551, 14.599], [3.832, 2.128, 19.105], [3.626, 2.162, 16.326], [4.592, 9.634, 15.565], [6.29, 2.752, 15.326], [5.977, 8.012, 14.958], [0.138, 1.198, 13.264], [7.325, 5.901, 17.493], [5.321, 8.22, 12.606], [7.333, 9.796, 15.641], [8.687, 1.874, 12.747], [0.234, 5.208, 12.862], [6.182, 7.774, 17.458], [7.591, 9.32, 17.726], [7.418, 8.235, 11.822]]}, "run_times": ["melt and quench of 2 cells with the learned potential PET-MAD, 64 runs (164 atoms): 2,374 to 6,176 s each on 4 vCPUs (AMD EPYC, Intel Xeon).", "r²SCAN relaxation, 128 runs (164 atoms): 116 to 1,543 s each on 16 vCPUs (AMD EPYC, Intel Xeon).", "HSE06 single point, 4 runs (164 atoms): 417 to 856 s each on 16 vCPUs (AMD EPYC, Intel Xeon)."]}